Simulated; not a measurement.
{"formula": "CeFe4P12", "space_group": "Im-3", "property": "the elastic constants, and the bulk, shear and Young's moduli", "method": {"name": "small strains, starting from the crystal as relaxed in r²SCAN+D4", "program": "our DFT code", "run_in": "r²SCAN+D4", "as_run": ["Our DFT code strained the relaxed crystal, in r²SCAN+D4."], "in_general": "The cell is strained slightly along each independent direction, its atoms are relaxed, and the elastic constants are read from the stresses, in the ground state's own method and magnetic order. The moduli are Hill's means for a dense polycrystal at 0 K. They say how a perfect crystal gives at first, and nothing of when it yields or breaks. Our DFT code, VASP or ABINIT gives the forces and stresses, and our own scripts fit the constants to them. Outside our DFT code they also relax the atoms, and they correct VASP's stress for its cutoff."}, "notes": ["Our DFT code strained the relaxed crystal, in r²SCAN+D4."], "structure": {"cell": {"a": 7.735}, "sites": [["Ce", "2a", 0, 0, 0], ["Fe", "8c", 0.25, 0.25, 0.25], ["P", "24g", 0, 0.1511, 0.3514]], "relaxed_in": "r²SCAN+D4", "starting_structure": "a calculated one from the Materials Project"}, "values": {"bulk_modulus_in_GPa": 174, "shear_modulus_in_GPa": 149, "Young's_modulus_in_GPa": 347}, "notes_on_the_results": {"notes": ["Elastic constants in GPa (atoms relaxed under strains of about 1%): C₁₁ = 385, C₁₂ = 67.9, C₄₄ = 142.", "A polycrystal, by Hill's mean: bulk modulus 174 GPa, shear modulus 149 GPa, Young's modulus 347 GPa, Poisson's ratio 0.17.", "A scan of these strained cells with the program dftd4 found no sharp step in D4."]}, "run_times": {"this_calculation": ["Our DFT code, r²SCAN+D4 relaxation in a fixed cell for the elastic constants, 3 runs (17 atoms, 6×6×6 k-mesh): from 5 s (1 step) to 44 s (4 steps) on 16 vCPUs (AMD EPYC), summing to 79 s.", "dftd4, D4 dispersion coefficients under strain (17 atoms): 1 s on 4 vCPUs (Intel Xeon).", "Together these used 21 vCPU-minutes."]}}